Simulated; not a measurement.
{"formula": "LiVTeO6", "space_group": "P-31c", "property": "effective masses", "method": {"name": "r²SCAN without spin–orbit coupling or phonons, as the bare bands' conductivity masses, averaged over each edge's carriers at 300 K", "program": "The DFT code and BoltzTraP2 26.3.1", "known_error": "We have no test on bands as narrow as its holes', whose masses depend strongly on the functional, and whose real carriers often hop as small polarons, while in our tests the electrons' masses of 12 semiconductors were 8% off HSE06's."}, "notes": ["A carrier's mass is the harmonic mean over directions.", "The distance to the next band is the least at one k-point, among the states within 0.1 eV of the edge.", "Coordinates of k are in the reciprocal axes of the conventional cell.", "The remaining notes are on the crystal's structure and ground state.", "The gap in r²SCAN is typically 20 to 30% too narrow, by our tests."], "values": {"electron_mass_mₑ": 1.1, "electron_masses_by_direction_mₑ": {"in the ab plane": 0.77, "along c": 24}, "electron_density_of_states_mass_mₑ": 1.9, "effective_density_of_conduction_states_at_300_K_per_cm3": 6.8e+19, "conduction_bottom_at": "Γ", "distance_to_the_next_conduction_band_eV": 0.0, "hole_mass_mₑ": 3.6, "hole_masses_by_direction_mₑ": {"in the ab plane": 4.2, "along c": 2.8}, "hole_density_of_states_mass_mₑ": 14, "effective_density_of_valence_states_at_300_K_per_cm3": 1.3e+21, "valence_top_at": "near k = (0.19, 0.16, 0.07)", "distance_to_the_next_valence_band_eV": 0.0}, "structure": {"cell": {"a": 5.03, "c": 9.363}, "sites": [["Li", "2b", 0, 0, 0], ["V", "2c", "1/3", "2/3", 0.25], ["Te", "2d", "2/3", "1/3", 0.25], ["O", "12i", 0.0068, 0.3745, 0.1383]], "relaxed_in": "r²SCAN", "starting_structure": "a calculated one from the Alexandria database"}, "ground_state": {"method": "r²SCAN", "program": "dft", "energy_above_hull_meV_per_atom": 66, "magnetic_order": "none"}, "run_times": {"this_property": ["r²SCAN single point with band energies, 2 runs (18 atoms, 48 k-points): 12 s (bands at 40 k-points) and 16 s (bands at 1 k-point) on 4 vCPUs (Intel Xeon).", "r²SCAN single point with band energies, 4 runs (18 atoms, 48 k-points): from 14 s (bands at 172 k-points) to 26 s (bands at 320 k-points) on 16 vCPUs (Intel Xeon), summing to 85 s.", "BoltzTraP2, band interpolation and Boltzmann transport (18 atoms, 7 bands, 430 irreducible k-points): 7 s on 4 vCPUs (AMD EPYC).", "Together these used 25 vCPU-minutes."]}}